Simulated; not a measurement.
{"formula": "Sr4CoHfO8", "space_group": "Cmmm", "property": "band gap", "method": {"name": "HSE06, without phonons or spin–orbit coupling, but for the values that name the coupling", "program": "dft", "known_error": "In our tests on 44 magnetic insulators of 3d metals, HSE06 missed the measured gap, mostly an edge of absorption, by 0.7 eV on average, and was usually too wide."}, "notes": ["Whether the gap is direct is judged in the zone of the magnetic cell, which is twice as large as the crystal's primitive cell and folds its bands.", "Excitations within a partly filled d shell can absorb light far below this gap.", "That is with the moments along c, and is only an estimate, since a magnet's band edges may be other states in the two methods.", "The remaining notes are on the crystal's structure and ground state.", "r²SCAN+U can choose the wrong magnetic order, or give one to a crystal that really has none."], "values": {"band_gap_eV": 2.91, "gap_type": "indirect, but nearly direct", "least_direct_gap_eV": 2.92, "band_gap_with_spin_orbit_eV": 2.9, "sizes_of_the_largest_moments_within_atomic_spheres_μB": {"Co": 1.01}}, "structure": {"cell": {"a": 5.511, "b": 12.656, "c": 5.507}, "sites": [["Sr", "4i", 0, 0.3529, 0], ["Sr", "4j", 0, 0.1439, 0.5], ["Co", "2a", 0, 0, 0], ["Hf", "2c", 0.5, 0, 0.5], ["O", "4i", 0, 0.1541, 0], ["O", "4j", 0, 0.3354, 0.5], ["O", "8o", 0.2398, 0, 0.2382]], "relaxed_in": "r²SCAN+U (U = 2.3 eV on Co)", "starting_structure": "a guess, made by putting other elements into another crystal's structure, and relaxing or resizing it with learned potentials"}, "ground_state": {"method": "r²SCAN+U", "program": "dft", "energy_above_hull_meV_per_atom": 5, "band_gap_eV": 1.76, "band_gap_with_spin_orbit_eV": 1.75, "magnetic_order": "antiferromagnetic"}, "notes_on_the_results": {"notes": ["The gap with spin–orbit coupling is HSE06's, less the 0.01 eV that the coupling takes from the gap in r²SCAN+U on this structure."]}, "run_times": {"this_property": ["HSE06 single point with band energies (28 atoms, 18 k-points, bands at 6 k-points, spin-polarised): 4.8 min on 16 vCPUs (AMD EPYC)."]}}